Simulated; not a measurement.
{"formula": "CuInMo2O8", "space_group": "C2/c", "property": "large polarons", "method": {"name": "r²SCAN, by Fröhlich's model and Feynman's solution of it, from the band masses, the Born charges and the vibrations at Γ", "program": "dft", "known_error": "In our tests on six simple semiconductors and halides, the electrons' coupling lay within 20% of the value that follows from measurements in five (listed by Devreese, arXiv:cond-mat/0004497) and was half of it in CuCl (whose measured phonon we took from memory), and holes, edges of d or f bands and compounds of Pb, Bi or Po weren't tested."}, "notes": ["Spin–orbit coupling is left out. Where an edge is made of the levels of In, other than s levels, it can change that carrier's mass severalfold, and the other values change with the mass.", "Masses are in electron masses, at the polar phonons' energy from each band edge, and α is the Fröhlich coupling. The model leaves out short-range forces, which can trap a carrier whatever its α.", "Here k is in the reciprocal vectors of the cell that is given.", "The remaining notes are on the crystal's structure and ground state.", "r²SCAN puts Cu's and Ag's filled d levels too high, so such a compound's gap is typically 0.8 to 1.5 eV too narrow, and can close."], "caution": "Some of these results are doubtful; see the notes after them.", "values": {"electron_frohlich_coupling": 1.24, "electron_polaron_binding_meV": 71, "electron_polaron_mass_m_e": 2.4, "hole_frohlich_coupling": 1.49, "hole_polaron_binding_meV": 87, "hole_polaron_mass_m_e": 3.9, "mean_longitudinal_polar_phonon_meV": 56}, "structure": {"cell": {"a": 9.552, "b": 11.612, "c": 4.94, "beta": 91.05}, "sites": [["Cu", "4e", 0, 0.1559, 0.25], ["In", "4e", 0, 0.6571, 0.25], ["Mo", "8f", 0.2398, 0.0915, 0.7515], ["O", "8f", 0.1175, 0.1883, 0.5927], ["O", "8f", 0.1299, 0.3152, 0.1018], ["O", "8f", 0.1456, 0.4489, 0.5556], ["O", "8f", 0.1397, 0.0518, 0.0567]], "relaxed_in": "r²SCAN", "starting_structure": "a measured one from the Crystallography Open Database"}, "ground_state": {"method": "r²SCAN", "program": "dft", "energy_above_hull_meV_per_atom": 0, "magnetic_order": "none"}, "notes_on_the_results": {"notes": ["ε∞ is 10.04 and ε₀ is 22.3, and 1/ε∞ − 1/ε₀, as a mean over directions, is 0.0548. The longitudinal polar modes that screen most lie between 22 and 99 meV. One mean stands for them only roughly.", "Electrons, at a point near k = (0.01, 1, 0.16): the conductivity mass is 1.8, and α uses ⟨√m⟩² = 2.0. Summed over the polar modes, α is 1.24, and with a mean phonon of 56 meV the length √(ħ/2mω) is 5.9 Å. That is only a few atomic spacings, so the model's values are rough. The polaron is bound by 70.7 meV, and its mass is 2.4. With the band's anisotropy, the coupling adds to the polaron's mass, to first order, as α = 1.41 would in a round band. By direction and band, the masses run from about 1.3 to 5.3 or more, so one mass stands for them only roughly.", "Holes, at a point near k = (0.67, 0, −0.5): the conductivity mass is 2.7, and α uses ⟨√m⟩² = 2.7. Summed over the polar modes, α is 1.49, and with a mean phonon of 57 meV the length √(ħ/2mω) is 4.9 Å. The polaron is bound by 86.6 meV, and its mass is 3.9. With the band's anisotropy, the coupling adds to the polaron's mass, to first order, as α = 1.97 would in a round band. By direction and band, the masses run from about 0.81 to 6.3 or more, so one mass stands for them only roughly. So heavy a carrier, with so short a length, may really be a small polaron, which this model doesn't describe. The band is no ellipsoid, and by a rough estimate its warping could change the polaron's mass by a tenth to a fifth.", "Each band within 0.12 eV of an edge is calculated out to 0.4 Å⁻¹ from it, and interpolated smoothly between the calculated directions. The conductivity mass is from the carriers' mean squared speed in those bands, by Boltzmann's weights. Their kT is set to two fifths of the phonons' energy, so that a parabolic band's current would be carried at that energy.", "For the coupling and the range of masses, a band is taken as a parabola in each direction, which understates α and the polaron's mass where it flattens further out. Where it doesn't reach the phonons' energy, the parabola is fitted where it comes nearest to that, and is rough. In the coupling, a split-off band counts by its Boltzmann factor at 300 K, or is left out if it's over 0.04 eV away and flat in some direction. A polaron's mass is the conductivity mass times the factor that Feynman's whole solution gives for the ellipsoid that best fits its band.", "With so narrow a calculated gap, ε∞ and a light band's mass can be far off, and the polarons' values with them."]}, "run_times": {"this_property": ["r²SCAN DFPT Γ-point phonons, permittivity and Born charges with their ground state (24 atoms, 144 k-points, further k-points of its own for the field's response): 3.6 min on 16 vCPUs (AMD EPYC).", "r²SCAN single point with band energies, 2 runs (24 atoms, 80 k-points): 20 s (bands at 197 k-points) and 21 s (bands at 196 k-points) on 16 vCPUs (AMD EPYC).", "r²SCAN single point with band energies (24 atoms, 80 k-points, bands at 1 k-point): 21 s on 4 vCPUs (AMD EPYC).", "Together these used 70 vCPU-minutes."]}}